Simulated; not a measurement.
{"material": "an amorphous solid of 48.8% N, 51.2% Si by atoms, at 3.1 g/cm³", "nominal_atomic_percent": {"N": 48.8, "Si": 51.2}, "how_its_cells_were_made": "Learned potentials (NEPs) cooled 6 melts of about 98 atoms (starting temperature 3600 to 4400 K) at 25 to 430 K/ps, at the stated density. Of several coolings of each, the amorphous one of lowest energy was annealed by the learned potential PET-MAD. The amorphous ones were 4 from NEP89 and 2 from the NEP fitted to PBEsol. VASP, in r²SCAN+rVV10 without spin, then relaxed each glass's atoms at 0 K. Springs hindered gas molecules from forming while it was hot. The density is an input. So fast a quench leaves far more dangling bonds than a real film has, and the composition may really crystallise or unmix.", "cell": "Number 5 of 6. One cell's values scatter about the glass's.", "atoms_in_the_cell": {"N": 48, "Si": 50}, "structure": {"method": "A learned potential's quench, last relaxed in r²SCAN+rVV10 by our DFT code.", "cubic_cell_side_angstrom": 10.361, "positions_angstrom": {"N": [[3.1, 4.1, 6.62], [1.69, 5.94, 2.07], [1.55, 0.47, 4.14], [0.47, 9.6, 6.81], [1.85, 1.71, 7.39], [3.49, 1.84, 5.21], [7.65, 7.41, 9.31], [4.47, 6.48, 4.74], [8.26, 8.87, 7.3], [7.79, 4.7, 2.83], [9.81, 5.55, 4.56], [1.51, 0.07, 0.72], [4.53, 4.71, 8.82], [1.68, 7.94, 0.21], [5.34, 9.43, 7.49], [7.09, 10.26, 3.41], [9.75, 6.84, 0.78], [6.88, 0.72, 6.43], [5.63, 3.56, 6.18], [0.21, 8.39, 4.38], [7.04, 5.48, 5.04], [6.01, 2.5, 3.97], [5.74, 8.14, 2.55], [4.07, 9.01, 0.6], [4.4, 0.17, 3.21], [9.62, 9.24, 9.75], [5.97, 6.54, 7.33], [3.44, 7.14, 7.45], [0.06, 7.08, 8.36], [8.25, 4.85, 0.1], [0.98, 3.06, 4.82], [4.59, 1.85, 8.1], [9.26, 0.38, 4.84], [1.97, 6.55, 5.21], [9.39, 1.58, 7.25], [2.37, 2.42, 2.1], [2.9, 9.82, 8.56], [6.52, 8.23, 5.22], [7.08, 0.15, 9.25], [2.94, 8.21, 2.99], [6.2, 1.47, 1.37], [6.75, 2.81, 9.75], [8.32, 7.52, 3.3], [9.26, 1.4, 0.46], [8.45, 3.05, 5.29], [9.49, 9.71, 2.16], [3.32, 9.15, 5.54], [10.2, 4.29, 7.03]], "Si": [[9.45, 2.17, 2.16], [2.57, 9.35, 10.21], [8.26, 5.92, 3.94], [5.93, 6.65, 5.63], [1.61, 7.66, 2.0], [4.57, 3.57, 7.49], [8.4, 1.38, 5.92], [5.9, 0.67, 7.91], [7.36, 1.35, 0.05], [0.36, 5.37, 1.21], [1.34, 4.24, 9.8], [0.29, 6.93, 5.24], [4.38, 7.28, 0.2], [8.08, 6.57, 0.35], [0.13, 7.73, 9.89], [7.6, 4.15, 9.03], [3.7, 8.89, 7.24], [1.24, 2.04, 3.33], [3.16, 7.65, 4.62], [4.59, 3.06, 4.81], [3.23, 0.27, 4.52], [7.62, 6.3, 7.86], [3.69, 4.09, 10.27], [8.04, 9.06, 9.0], [0.2, 2.14, 9.69], [10.14, 10.22, 0.68], [2.21, 2.72, 6.03], [8.67, 0.42, 3.25], [0.72, 5.51, 7.93], [9.91, 8.19, 2.8], [6.15, 6.85, 1.46], [2.16, 1.71, 0.59], [5.9, 1.06, 3.03], [6.8, 9.31, 6.48], [0.4, 9.93, 5.08], [3.35, 5.63, 1.61], [9.97, 3.99, 5.35], [0.43, 0.73, 7.73], [6.95, 8.57, 3.62], [4.3, 9.05, 2.31], [3.04, 1.22, 8.6], [8.86, 4.23, 1.61], [5.63, 3.03, 0.75], [2.53, 5.84, 6.67], [6.11, 4.73, 2.29], [4.32, 5.08, 3.67], [9.36, 3.13, 7.99], [6.91, 3.71, 5.04], [9.83, 8.09, 7.04], [4.68, 6.43, 8.44]]}}, "density": {"method": "It's an input.", "g_per_cm3": 3.1}, "pressure": {"method": "The static pressure at that density, in r²SCAN+rVV10 by our DFT code.", "known_error": "It was within 1.5 GPa of VASP's in 19 films. It depends on the quench, and isn't a prediction of a deposited film's stress.", "gpa": 5.0}, "thermal_conductivity": {"method": "Calculated by the harmonic theory of Allen and Feldman, in r²SCAN+rVV10 without spin, by our plane-wave PAW DFT code. That relaxed the cell's atoms again at its volume, to 0.003 eV/Å, and found its force constants by perturbation theory, at 500 eV and the k-point (¼, ¼, ¼). They were interpolated to 4×4×4 wavevectors. The long-ranged forces of the Born charges are left out in this cell, where the filled and empty levels at that k-point, which may be a defect's, lie within 0.5 eV, and the levels there are smeared by 0.05 eV. A mode's diffusivity sums its couplings to the others by the heat flux, and we gave that sum's delta function a Gaussian's standard deviation of 1.7 meV, which is four spacings of the lower half of the modes. The modes have Bose–Einstein statistics, and the structure is frozen at every temperature. Anharmonicity, the long free paths of sound waves, any electrons' heat and a film's interfaces are left out.", "known_error": "It failed its check, and can read far too low. For 17 films of silicon nitride, silicon and carbon at room temperature, it gave a median 0.7 of the measured value, and 0.4 to 1.0 for eight in ten. It told them apart no better than one constant does. Hydrogenated silicon came out at a third of the measured value, and a bulk diamond-like carbon at under a tenth. Three carbon films read 0.8 to 1.5 at room temperature, and 0.4 to 0.9 at 100 K.", "cautions": ["Some of these results are doubtful; see the notes after them."], "at_300_k_w_per_m_k": 1.27, "along_x_y_and_z_at_300_k_w_per_m_k": [1.28, 1.34, 1.2], "by_temperature_w_per_m_k": {"100 K": 0.499, "150 K": 0.795, "200 K": 1.01, "250 K": 1.17, "300 K": 1.27, "400 K": 1.41, "500 K": 1.49, "600 K": 1.54}, "notes_on_the_results": {"cautions": ["In this cell, halving or doubling the Gaussian changes the value at 100 K by 20%."]}}, "run_times": ["r²SCAN+rVV10 relaxation, perturbation theory and Allen–Feldman sums in our DFT code (98 atoms): 481 s on 16 vCPUs (AMD EPYC)."]}